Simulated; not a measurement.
{"material": "amorphous Al₇₂Hf₁₂Zr₉Y₇ oxide", "nominal_atomic_percent": {"Al": 27.64, "Hf": 4.61, "O": 61.61, "Y": 2.69, "Zr": 3.45}, "how_its_cells_were_made": "The learned potential PET-MAD-S 1.6 cooled 6 melts of about 99 atoms (starting temperature 2900 to 3600 K) at 65 to 79 K/ps, with its pressure corrected to DFT's, to 45% of their starting temperature, and then to 300 K in a few ps. VASP, in r²SCAN+rVV10 without spin, then relaxed each glass's atoms and volume at 0 K. Springs kept the hot anions from pairing. So fast a quench leaves more disorder than a real glass has, and the composition may really crystallise or unmix.", "cell": "Number 5 of 6. One cell's values scatter about the glass's.", "atoms_in_the_cell": {"Al": 28, "Hf": 5, "O": 61, "Y": 2, "Zr": 3}, "structure": {"method": "A learned potential's quench, last relaxed in r²SCAN+rVV10 by our DFT code.", "cubic_cell_side_angstrom": 10.28, "positions_angstrom": {"Al": [[1.58, 1.97, 4.19], [0.63, 3.57, 7.49], [5.65, 7.46, 9.33], [7.71, 7.63, 7.18], [3.21, 5.8, 8.46], [3.96, 5.54, 1.5], [1.51, 8.62, 1.02], [9.09, 3.36, 10.08], [7.25, 5.86, 0.89], [2.91, 4.04, 6.21], [5.63, 5.41, 6.96], [6.21, 3.35, 2.15], [10.18, 2.77, 2.24], [8.84, 7.8, 2.4], [8.73, 4.79, 6.39], [0.13, 0.44, 9.3], [5.35, 8.11, 2.79], [1.11, 9.01, 4.11], [8.71, 1.54, 7.5], [6.82, 0.4, 2.39], [6.68, 3.73, 8.77], [6.05, 9.64, 5.2], [4.63, 2.19, 4.57], [9.63, 0.38, 1.84], [4.12, 3.49, 9.92], [8.67, 8.56, 9.81], [1.34, 0.85, 6.71], [8.81, 9.56, 5.04]], "Hf": [[4.88, 1.42, 7.31], [7.38, 5.94, 4.15], [0.58, 7.37, 7.08], [1.01, 5.48, 3.52], [3.08, 9.18, 8.31]], "O": [[9.27, 0.8, 5.82], [2.61, 5.0, 4.75], [0.37, 1.71, 8.04], [4.91, 0.65, 5.38], [8.78, 1.81, 2.93], [7.07, 4.89, 2.39], [5.44, 2.38, 9.05], [3.97, 7.43, 8.92], [7.41, 8.98, 6.1], [7.58, 4.48, 10.13], [3.06, 2.2, 0.11], [9.39, 6.42, 3.37], [0.95, 1.31, 2.47], [5.65, 6.56, 0.59], [6.13, 2.66, 3.81], [3.26, 2.07, 3.55], [6.24, 6.91, 7.75], [9.14, 7.67, 8.26], [5.29, 9.76, 2.12], [2.57, 8.0, 6.6], [0.2, 5.36, 6.58], [5.66, 5.79, 5.15], [8.02, 9.93, 1.32], [8.5, 7.17, 0.76], [3.15, 5.15, 10.15], [2.98, 0.79, 7.38], [8.24, 6.48, 5.96], [0.58, 3.46, 3.73], [1.75, 7.29, 4.21], [2.65, 9.46, 10.27], [1.53, 6.61, 8.75], [2.03, 9.26, 2.56], [10.17, 8.52, 5.54], [2.34, 4.14, 7.89], [7.13, 4.46, 7.22], [10.28, 9.45, 0.39], [8.74, 0.03, 8.75], [1.63, 2.65, 5.96], [3.84, 5.73, 6.77], [6.98, 1.57, 6.69], [7.28, 0.1, 4.1], [5.05, 9.98, 8.32], [6.46, 1.8, 1.36], [1.02, 9.6, 8.01], [5.05, 4.69, 8.67], [1.48, 0.3, 4.97], [6.92, 8.64, 9.52], [9.25, 3.11, 6.66], [10.24, 4.22, 9.06], [9.79, 1.72, 0.46], [4.82, 3.98, 1.31], [4.24, 6.74, 2.78], [9.93, 4.2, 1.27], [7.1, 7.67, 3.01], [9.65, 9.26, 3.21], [4.41, 3.11, 6.07], [2.22, 5.07, 2.03], [0.82, 7.05, 1.22], [4.99, 8.41, 4.56], [8.25, 4.23, 4.71], [8.0, 2.44, 8.94]], "Y": [[3.16, 0.79, 1.66], [6.77, 0.57, 9.74]], "Zr": [[3.61, 6.86, 5.03], [8.04, 2.25, 4.88], [1.09, 5.38, 0.17]]}}, "density": {"method": "The volume that VASP's r²SCAN+rVV10 gave after the learned potential's quench.", "known_error": "It was 4% from the measured density (root mean square) in 45 oxide glasses and dense films.", "g_per_cm3": 4.7}, "thermal_conductivity": {"method": "Calculated by the harmonic theory of Allen and Feldman, in r²SCAN+rVV10 without spin, by our plane-wave PAW DFT code. That relaxed the cell's atoms again at its volume, to 0.003 eV/Å, and found its force constants by perturbation theory, at 500 eV and Γ. They were interpolated to 4×4×4 wavevectors, with the long-ranged forces of the Born charges. A mode's diffusivity sums its couplings to the others by the heat flux, and we gave that sum's delta function a Gaussian's standard deviation of 1.4 meV, which is four spacings of the lower half of the modes. The modes have Bose–Einstein statistics, and the structure is frozen at every temperature. Anharmonicity, the long free paths of sound waves, any electrons' heat and a film's interfaces are left out.", "known_error": "It usually reads low, and it failed its check on films. For about 55 bulk oxide glasses at room temperature, it gave a median 0.8 of the measured value, and 0.65 to 1.1 for eight in ten. About a quarter of those were measured as diffusivities, which we multiplied by our own heat capacities. For 19 oxide and nitride films the median was 0.8 too, but that range was 0.5 to 1.6, and it predicted the changes between one laboratory's films no better than assuming none. In–Zn and In–Ga–Zn oxides read 0.45 to 0.75, and no oxide of Hf or Zr could be checked. Other temperatures are nearly unchecked, and the cold values can be much lower still, as Si₃N₄'s was at 100 K.", "cautions": ["Some of these results are doubtful; see the notes after them."], "at_300_k_w_per_m_k": 1.19, "along_x_y_and_z_at_300_k_w_per_m_k": [1.2, 1.16, 1.22], "by_temperature_w_per_m_k": {"100 K": 0.457, "150 K": 0.716, "200 K": 0.922, "250 K": 1.08, "300 K": 1.19, "400 K": 1.34, "500 K": 1.43, "600 K": 1.48}, "notes_on_the_results": {"cautions": ["In this cell, some interpolated modes away from Γ are imaginary, and are left out."]}}, "dielectric_response": {"method": "Perturbation theory in r²SCAN+rVV10 by our DFT code, on a shifted 2×2×2 mesh, with the ions' part from the harmonic modes at Γ. One soft mode can dominate that part in a cell.", "known_error": "These weren't themselves checked against measurements. In 356 oxide cells both constants were a median 2% above those of a method in VASP, whose static constant erred by about 25% against measured oxides. That one was 1.6 to 1.8 times too high for five of nine films with much La or Zr, and only 0.4 to 0.6 of the four highest measured constants, those of Nb₂O₅, SrTa₂O₆, LaLuO₃ and a bismuth borate.", "electronic_dielectric_constant": 3.38, "static_dielectric_constant": 13.5, "mean_born_charges_e": {"Al": 2.91, "Hf": 4.74, "O": -2.08, "Y": 3.68, "Zr": 4.77}}, "run_times": ["r²SCAN+rVV10 relaxation, perturbation theory with a field and Allen–Feldman sums in our DFT code (99 atoms): 441 s on 16 vCPUs (AMD EPYC)."]}